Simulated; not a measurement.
{"formula": "CaWO4", "space_group": "I4_1/a", "property": "the optical frequencies, with the atoms that move in each", "method": {"name": "lattice dynamics at Γ, starting from the crystal as relaxed in PBE+U (U = 6.2 eV on W)", "program": "our DFT code", "run_in": "PBE+U", "as_run": ["Our DFT code calculated the vibrations at Γ by perturbation theory in PBE+U, for the relaxed crystal."], "in_general": "The harmonic frequencies at the zone centre of the primitive cell are calculated in the ground state's own method and magnetic order, for a metal or an insulator. They leave out the longitudinal shift, anharmonicity and the rest of the zone, so they can't show that a crystal is stable. Against 15 or more crystals' measurements, r²SCAN's and HSE06's highest frequency was typically 2 or 3% off, more if soft. Our DFT code gives the force constants, or VASP the forces on displaced atoms, from which our own scripts take them. The scripts impose the crystal's symmetry and the acoustic sum rule, and find the modes."}, "notes": ["Our DFT code calculated the vibrations at Γ by perturbation theory in PBE+U, for the relaxed crystal."], "structure": {"origin_choice": 2, "cell": {"a": 5.309, "c": 11.503}, "sites": [["Ca", "4a", 0, 0.25, 0.125], ["W", "4b", 0, 0.25, 0.625], ["O", "16f", 0.1516, 0.0085, 0.7103]], "relaxed_in": "PBE+U (U = 6.2 eV on W)", "starting_structure": "a measured one from the Crystallography Open Database"}, "values": {"lowest_optical_vibration_at_Γ_in_cm⁻¹": 82, "highest_vibration_at_Γ_without_the_longitudinal_shift_in_cm⁻¹": 890}, "notes_on_the_results": {"notes": ["Optical vibrations at Γ in cm⁻¹, each with the element that has the largest share of its kinetic energy: 82 (84% W), 111 (×2, 80% W), 138 (×2, 92% O), 158 (71% Ca), 175 (×2, 96% Ca), 179 (×2, 83% Ca), 197 (96% Ca), 199 (100% O), 223 (81% O), 255 (×2, 96% O), 260 (100% O), 284 (×2, 90% O), 310 (98% O), 315 (100% O), 384 (×2, 96% O), 386 (97% O), 413 (98% O), 418 (100% O), 754 (90% O), 763 (×2, 87% O), 768 (×2, 89% O), 808 (87% O), 886 (100% O), 890 (100% O). In a polar crystal these are the transverse frequencies.", "Each element's frequency in cm⁻¹, if one of its atoms moved in every primitive cell, all in step, with the other atoms held, as a root mean square over sites and directions: Ca 178, W 287 and O 506. The root mean square of all the frequencies at Γ, with the three acoustic ones as zero, is 436 cm⁻¹."]}, "run_times": {"this_calculation": ["Our DFT code, PBE+U DFPT Γ-point phonons with their ground state (12 atoms, 75 k-points): 29 s on 16 vCPUs (Intel Xeon)."]}}